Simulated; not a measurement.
{"formula": "Ba3V2O8", "space_group": "R-3m", "property": "point defect", "of": {"defect": "interstitial O"}, "method": {"name": "DD-RSH-CAM supercell at one k-point, with the atoms held where r²SCAN left them after a search in PBEsol, and corrected for its size", "program": "VASP 6.6.1, with our DFT code for the band gap and the permittivities, and pydefect 0.10.1 for the correction", "known_error": "This sort of defect wasn't checked systematically, but donors' levels deeper than 0.1 eV were 0.4 eV from measured ones on average, and anion vacancies' 0.2 eV."}, "notes": ["Charges from +2 to −2 were calculated, in a supercell of 52 atoms whose images lie 9.8 Å apart. There, at one mean-value k-point, away from Γ, VASP relaxed 16 defect structures with PBEsol, and then, with r²SCAN, the best at each charge that the defect held. A relaxation stops, often at its first step in the second functional, once it is predicted to gain under 4 meV more in the first or 8 meV in the second, and that gain is counted. One that runs out of steps may have up to 50 meV left. The size correction (after Kumagai and Oba) uses a static permittivity of 10 to 24 by axis.", "Each charge's spin was chosen in PBEsol, at a k-point that splits degenerate levels, so a higher one may be the true one. Only its likeliest places were calculated, so a lower one may have been missed. Only the nearest neighbours are listed, so longer bonds may be left out.", "The remaining notes are on the crystal's structure and ground state.", "In our tests on thirteen oxides of pentavalent V, the gap in r²SCAN was from 13% narrower than the measured one to 30% wider, and more often wider."], "caution": "Some of these results are doubtful; see the notes after them.", "structure": {"cell": {"a": 5.79, "c": 21.344}, "sites": [["Ba", "3a", 0, 0, 0], ["Ba", "6c", 0, 0, 0.2051], ["V", "6c", 0, 0, 0.4072], ["O", "6c", 0, 0, 0.3276], ["O", "18h", 0.161, 0.839, 0.5657]], "relaxed_in": "r²SCAN", "starting_structure": "a measured one from the Crystallography Open Database"}, "values": {"host_band_gap_eV": 7.22, "stable_charges": null, "transition_levels": [{"charges": "+2/+1", "above_valence_band_eV": 1.82, "below_conduction_band_eV": 5.4}, {"charges": "+1/0", "above_valence_band_eV": 2.15, "below_conduction_band_eV": 5.07}, {"charges": "0/-1", "above_valence_band_eV": 4.45, "below_conduction_band_eV": 2.77}, {"charges": "-1/-2", "above_valence_band_eV": 4.64, "below_conduction_band_eV": 2.59}]}, "ground_state": {"method": "r²SCAN", "program": "our DFT code", "energy_above_hull_meV_per_atom": 0, "magnetic_order": "none"}, "notes_on_the_results": {"notes": ["VASP then ran DD-RSH-CAM on five of the defect's structures and on the perfect cell, with the atoms held. Those are the states that were stable in r²SCAN or might become so, and the hybrid hasn't tested any other charge. The valence-band top is the perfect cell's highest level, moved by r²SCAN's step from its k-point to the true top, and the gap of 7.2 eV is DD-RSH-CAM's by our DFT code. DD-RSH-CAM's share of exact exchange falls from 100% at short range to 27% at long range, which is the inverse of the crystal's electronic permittivity, and is half way between at 0.3 Å. Where a band edge is made of d levels whose shell isn't full, DD-RSH-CAM's gap can be far too wide: by 1 to 3 eV in the monoxides from MnO to NiO (Liu et al., 2020, J. Phys.: Condens. Matter 32, 015502). In our tests it is 0.7 eV too wide in TiO₂, whose shell is empty, and in LiCoO₂, whose cobalt has no moment, it is 6.5 eV where HSE06 gives 4.2.", "The study in r²SCAN has these doubts. A separate search, for the crystal's doping limits, found this defect lower, with a formation energy at the valence-band top of 13.53 eV at a charge of −3. So which charges are stable isn't settled, nor is any level or energy that this undercuts. The hybrid ran only on its structures, so a level beside a charge of −3 isn't settled here either.", "As the Fermi level rises through the gap, the defect's charge seems to go from +2 to +1, then 0, then −1, then −2. (+2/+1) lies 1.82 eV above the valence-band top and 5.40 eV below the conduction-band bottom. (+1/0) lies 2.15 eV above the valence-band top and 5.07 eV below the conduction-band bottom. (0/−1) lies 4.45 eV above the valence-band top and 2.77 eV below the conduction-band bottom. (−1/−2) lies 4.64 eV above the valence-band top and 2.59 eV below the conduction-band bottom.", "Counting from the valence-band top, the study from r²SCAN's energies, in HSE06's gap of 5.4 eV, has (+2/+1) at 0.45 eV; (+1/0) at 1.10 eV; (0/−1) at 3.19 eV; (−1/−2) at 3.30 eV. That puts (+2/+1) 4.93 eV, (+1/0) 4.28 eV, (0/−1) 2.20 eV and (−1/−2) 2.08 eV below HSE06's conduction-band bottom.", "At a charge of −2, it has 2 V at 1.89 to 2.68 Å and 1 Ba at 2.71 Å, and 2 O atoms have moved 0.8 to 1.0 Å away from it. At a charge of −1, with one unpaired electron and 84% of the atoms' spin on two O, it has 2 V at 1.99 to 2.71 Å, 1 O at 2.09 Å and 3 Ba at 2.82 to 2.89 Å, and one O atom has moved 0.9 Å away from it. At a charge of 0, it has 1 O at 1.52 Å, and one O atom has moved 0.9 Å away from it. At a charge of +1, with one unpaired electron and 85% of the atoms' spin on two O, it has 1 O at 1.39 Å, and one O atom has moved 0.7 Å away from it. At a charge of +2, it has 2 O at 1.47 Å.", "At a charge of +1, DD-RSH-CAM leaves a force of 3.4 eV/Å, net of any in the perfect cell, on an atom, so that state might gain up to some tenths of an eV by relaxing.", "The charge −1 is stable by only 0.09 eV, which is within this method's error, so it may not be stable at all. In the study in r²SCAN, the last hole at a charge of +2 is bound hardly more deeply, if at all, than one that traps itself in the perfect crystal, which gains 0.68 eV with its self-interaction avoided. So it may belong or pass to the host, and that charge may not be stable."]}, "run_times": {"this_property": ["Our DFT code, r²SCAN DFPT permittivity and Born charges with their ground state (13 atoms, 4×4×4 k-mesh, 4×4×4 k-mesh for the density and further k-points of its own for the field's response): 6 s on 16 vCPUs (AMD EPYC).", "Our DFT code, RPA@r²SCAN dielectric matrix at one q-point with its ground state (13 atoms, 4 k-points, 862 empty bands, 150 eV screening cutoff): 9 s on 16 vCPUs (AMD EPYC).", "Our DFT code, DD-RSH-CAM single point (13 atoms, 25 k-points): 22 s on 16 vCPUs (AMD EPYC).", "Our DFT code, DD-RSH-CAM's screened stand-in single point with band energies (13 atoms, 25 k-points, bands at 3 k-points): 34 s on 16 vCPUs (AMD EPYC).", "Our DFT code, r²SCAN single point (13 atoms, 4×4×4 k-mesh): 16 s on 4 vCPUs (Intel Xeon Platinum 8488C).", "Our DFT code, HSE06 single point with band energies (13 atoms, 25 k-points, bands at 3 k-points): 24 s on 16 vCPUs (AMD EPYC).", "Our DFT code, r²SCAN single point with band energies (13 atoms, 108 k-points, bands at 4 k-points): 6 s on 4 vCPUs (AMD EPYC).", "Our DFT code, r²SCAN DFPT Γ-point phonons, permittivity and Born charges with their ground state (13 atoms, 4×4×4 k-mesh, 4×4×4 k-mesh for the density and further k-points of its own for the field's response): 41 s on 4 vCPUs (AMD EPYC 9R45).", "pydefect, finite-size charge corrections, 19 runs: 2 to 3 s each on 4 vCPUs (Intel Xeon), summing to 41 s.", "Its runs, timed or not, include those on the perfect crystal, and the semilocal search for the defect's structures."]}}